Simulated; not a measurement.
{"formula": "TaRhGe", "space_group": "F-43m", "property": "orbital make-up of the electronic states", "method": {"name": "r²SCAN, with Löwdin's projections of the states", "program": "our DFT code", "known_error": "In our tests on 61 crystals, our DFT code and VASP agreed within 0.05 eV on a centre and 1 point on a share nine times in ten, but another choice of orbitals often changes a share by 10 to 60% of itself, and typically moves a centre by 0.1 eV, or by 0.3 for an early metal's d and 0.7 for a metal's p."}, "notes": ["Our DFT code projects the states on free atoms' orbitals, made orthogonal by Löwdin's method, and our own script averages over energy, so counts and shares are approximate.", "A shell's centre is the mean energy of the middle 80% of its filled states, over all its element's atoms, and its marks are the means around their 10% and 90% points. Its count includes its share of the bonds, so a formally empty shell has one too.", "Energies are from the valence-band top, and states are counted down to −12 eV, or −17 for Ta 5d, Ge 4s and Ge 4p. A shell may have gaps between its marks, so its centre is a mean and needn't be a level. Weight in a distant band can pull a mark far out, and the centre too.", "The shares of the highest filled and the lowest empty state are means over any states that are degenerate with them. Those within 0.3 eV can differ, since a flatter band nearby can outweigh that state.", "The rest of the states lies in shells that aren't named, such as most elements' outer s, or in no orbital, as between the atoms. Most metals' empty p shells aren't projected on, so their neighbours' counts and shares take in part of that weight.", "These states are calculated without spin–orbit coupling, which would split Ta 5d.", "The remaining notes are on the crystal's structure and ground state.", "In an intermetallic compound, boride, carbide or silicide of a transition metal, the gap in r²SCAN can be too wide as well as too narrow."], "structure": {"cell": {"a": 5.935}, "sites": [["Ta", "4a", 0, 0, 0], ["Rh", "4c", 0.25, 0.25, 0.25], ["Ge", "4b", 0.5, 0.5, 0.5]], "relaxed_in": "r²SCAN", "starting_structure": "a calculated one from the Alexandria database"}, "values": {"filled_shells": {"Ta 5d": {"electrons_per_atom": 3.8, "centre_eV": -2.05, "lower_mark_eV": -5.5, "upper_mark_eV": -0.3}, "Rh 4d": {"electrons_per_atom": 8.2, "centre_eV": -3.1, "lower_mark_eV": -4.6, "upper_mark_eV": -1.4}, "Ge 4s": {"electrons_per_atom": 1.4, "centre_eV": -8.65, "lower_mark_eV": -9.6, "upper_mark_eV": -3.9}, "Ge 4p": {"electrons_per_atom": 3.1, "centre_eV": -2.74, "lower_mark_eV": -5.1, "upper_mark_eV": -0.4}}, "shares_within_0.3_eV_of_the_valence_band_top_percent": {"Ta 5d": 52, "Ge 4p": 23, "Rh 4d": 20, "the rest": 5}, "shares_within_0.3_eV_of_the_conduction_band_bottom_percent": {"Ta 5d": 91, "Ge 4p": 4, "Rh 4d": 2, "the rest": 3}, "shares_of_the_highest_filled_state_percent": {"Ta 5d": 88, "Ge 4p": 6, "Rh 4d": 1, "the rest": 4}, "shares_of_the_lowest_empty_state_percent": {"Ta 5d": 98, "the rest": 2}}, "ground_state": {"method": "r²SCAN", "program": "our DFT code", "energy_above_hull_meV_per_atom": 0, "magnetic_order": "none"}, "run_times": {"this_property": ["Our DFT code, r²SCAN single point with density of states (3 atoms, 8×8×8 k-mesh, 16×16×16 k-mesh for the density of states): 9 s on 4 vCPUs (AMD EPYC)."]}}